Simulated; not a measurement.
{"material": "amorphous Nb₅₀Ta₅₀ oxide", "nominal_atomic_percent": {"Nb": 14.29, "O": 71.43, "Ta": 14.29}, "how_its_cells_were_made": "The learned potential PET-MAD-S 1.6 cooled 6 melts of about 98 atoms (starting temperature 4000 to 4400 K) at 89 to 98 K/ps, with its pressure corrected to DFT's, to 45% of their starting temperature, and then to 300 K in a few ps. VASP, in r²SCAN+rVV10 without spin, then relaxed each glass's atoms and volume at 0 K. Springs kept the hot anions from pairing. So fast a quench leaves more disorder than a real glass has, and the composition may really crystallise or unmix.", "cell": "Number 5 of 6. One cell's values scatter about the glass's.", "atoms_in_the_cell": {"Nb": 14, "O": 70, "Ta": 14}, "structure": {"method": "A learned potential's quench, last relaxed in r²SCAN+rVV10 by our DFT code.", "cubic_cell_side_angstrom": 11.427, "positions_angstrom": {"Nb": [[1.09, 2.64, 1.56], [10.46, 3.58, 8.39], [11.12, 5.43, 5.0], [4.56, 11.16, 5.55], [9.85, 4.83, 2.35], [3.04, 0.02, 8.94], [6.51, 0.01, 8.87], [2.69, 7.81, 5.08], [3.11, 4.68, 0.07], [7.99, 0.84, 5.61], [4.35, 4.83, 5.59], [6.51, 6.54, 9.31], [4.33, 1.44, 0.23], [2.39, 7.79, 10.21]], "O": [[3.06, 6.52, 0.18], [3.02, 8.51, 3.33], [1.38, 4.39, 0.8], [6.09, 1.95, 8.47], [7.43, 10.49, 4.79], [5.85, 3.04, 2.98], [10.26, 1.52, 8.39], [7.52, 9.79, 0.23], [10.71, 4.96, 9.58], [2.62, 5.09, 9.68], [3.93, 6.6, 6.03], [10.83, 6.95, 6.17], [4.71, 10.97, 7.61], [6.0, 4.76, 9.0], [3.23, 9.52, 8.98], [3.11, 4.26, 7.03], [1.55, 7.59, 8.45], [3.07, 2.61, 1.25], [0.82, 3.86, 4.8], [4.24, 9.11, 6.1], [0.62, 7.01, 10.83], [3.5, 3.35, 4.66], [1.29, 11.36, 8.32], [5.58, 8.89, 1.9], [10.36, 7.74, 8.89], [10.84, 3.27, 2.3], [10.65, 4.33, 6.79], [4.82, 0.41, 10.08], [7.94, 4.0, 2.16], [8.01, 8.74, 2.71], [6.02, 1.93, 0.67], [5.04, 5.52, 3.85], [4.19, 11.41, 1.43], [7.18, 6.36, 2.02], [8.28, 6.32, 9.51], [9.88, 5.38, 0.61], [0.94, 3.04, 8.77], [0.46, 1.44, 0.39], [5.92, 4.33, 6.37], [8.13, 1.65, 3.87], [3.75, 3.03, 10.34], [4.17, 7.35, 9.16], [9.45, 4.87, 4.38], [6.24, 7.5, 7.69], [7.9, 2.52, 6.45], [4.9, 4.78, 0.96], [8.75, 1.72, 0.91], [1.72, 10.38, 1.7], [9.13, 7.72, 0.2], [1.47, 8.79, 6.03], [6.24, 7.26, 11.05], [7.49, 11.34, 7.35], [1.46, 1.68, 3.21], [7.99, 0.39, 10.01], [7.33, 0.05, 2.04], [3.3, 1.69, 8.07], [6.11, 9.61, 9.13], [10.77, 9.93, 7.33], [1.6, 6.39, 4.78], [9.8, 0.44, 5.8], [5.84, 1.0, 5.51], [2.44, 0.39, 10.74], [8.54, 3.63, 8.74], [0.8, 1.56, 6.23], [4.9, 10.41, 3.78], [11.14, 5.99, 3.08], [1.17, 9.41, 10.52], [10.34, 10.73, 0.3], [3.02, 0.63, 5.26], [3.41, 8.91, 0.23]], "Ta": [[11.13, 0.4, 7.23], [2.72, 3.44, 8.65], [4.79, 8.77, 7.98], [10.26, 6.62, 10.46], [6.92, 3.43, 7.85], [7.37, 2.14, 2.24], [7.44, 7.97, 0.94], [3.74, 9.58, 1.88], [6.03, 4.88, 2.41], [1.92, 2.33, 4.87], [6.77, 10.04, 3.14], [0.89, 10.85, 0.18], [0.06, 8.19, 7.44], [8.58, 11.35, 0.29]]}}, "density": {"method": "The volume that VASP's r²SCAN+rVV10 gave after the learned potential's quench.", "known_error": "It was 4% from the measured density (root mean square) in 45 oxide glasses and dense films.", "g_per_cm3": 5.51}, "thermal_conductivity": {"method": "Calculated by the harmonic theory of Allen and Feldman, in r²SCAN+rVV10 without spin, by our plane-wave PAW DFT code. That relaxed the cell's atoms again at its volume, to 0.003 eV/Å, and found its force constants by perturbation theory, at 500 eV and Γ. They were interpolated to 4×4×4 wavevectors, with the long-ranged forces of the Born charges. A mode's diffusivity sums its couplings to the others by the heat flux, and we gave that sum's delta function a Gaussian's standard deviation of 1.1 meV, which is four spacings of the lower half of the modes. The modes have Bose–Einstein statistics, and the structure is frozen at every temperature. Anharmonicity, the long free paths of sound waves, any electrons' heat and a film's interfaces are left out.", "known_error": "It usually reads low, and it failed its check on films. For about 55 bulk oxide glasses at room temperature, it gave a median 0.8 of the measured value, and 0.65 to 1.1 for eight in ten. About a quarter of those were measured as diffusivities, which we multiplied by our own heat capacities. For 19 oxide and nitride films the median was 0.8 too, but that range was 0.5 to 1.6, and it predicted the changes between one laboratory's films no better than assuming none. In–Zn and In–Ga–Zn oxides read 0.45 to 0.75, and no oxide of Hf or Zr could be checked. Other temperatures are nearly unchecked, and the cold values can be much lower still, as Si₃N₄'s was at 100 K.", "at_300_k_w_per_m_k": 0.629, "along_x_y_and_z_at_300_k_w_per_m_k": [0.588, 0.659, 0.641], "by_temperature_w_per_m_k": {"100 K": 0.347, "150 K": 0.458, "200 K": 0.534, "250 K": 0.589, "300 K": 0.629, "400 K": 0.682, "500 K": 0.713, "600 K": 0.732}}, "dielectric_response": {"method": "Perturbation theory in r²SCAN+rVV10 by our DFT code, on a shifted 2×2×2 mesh, with the ions' part from the harmonic modes at Γ. One soft mode can dominate that part in a cell.", "known_error": "These weren't themselves checked against measurements. In 356 oxide cells both constants were a median 2% above those of a method in VASP, whose static constant erred by about 25% against measured oxides. That one was 1.6 to 1.8 times too high for five of nine films with much La or Zr, and only 0.4 to 0.6 of the four highest measured constants, those of Nb₂O₅, SrTa₂O₆, LaLuO₃ and a bismuth borate.", "electronic_dielectric_constant": 4.19, "static_dielectric_constant": 17.8, "mean_born_charges_e": {"Nb": 6.15, "O": -2.48, "Ta": 6.25}}, "run_times": ["r²SCAN+rVV10 relaxation, perturbation theory with a field and Allen–Feldman sums in our DFT code (98 atoms): 599 s on 16 vCPUs (AMD EPYC)."]}